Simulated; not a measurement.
{"formula": "Ta4CoP", "space_group": "P4/mcc", "property": "surface energy and work function", "of": {"face": "(0 0 1)", "termination": "half a plane of CoP, with 4 Ta at 1.24 Å beneath it as cut"}, "method": {"name": "r²SCAN on a slab", "program": "dft", "known_error": "In our r²SCAN tests, work functions were 0.2 eV too low on average and up to 0.7 (37 faces of 16 crystals), and five elements' mean surface energies within 21% of measurement; compounds' are untested."}, "notes": ["The slab has no spin, so any moment that Co would take up at the face is left out.", "The surface stress is rough: in our test on one face of a metal, it went from 0.8 to 1.9 N/m with the mesh and the thickness.", "The cut leaves half of one plane on each side, and a face that ends in a whole plane can have very different values.", "The slab is bare and stoichiometric. A learned potential (PET-OMat) chose its cut and starting positions, from which r²SCAN relaxed it. A reconstruction may have been missed, and no other thickness was tried.", "The values leave out spin–orbit coupling.", "The remaining notes are on the crystal's structure and ground state.", "A real form can lie above another if it is made at high pressure or temperature. DFT can also misrank two forms, as r²SCAN puts rutile above anatase, and hcp Co above bcc.", "r²SCAN puts the magnetic metals Cr, Fe and Co too low in energy beside many of their compounds, so one that has been made can seem unstable, most of all where that element is among its competing phases."], "values": {"surface_energy_J_per_m2": 2.66, "work_function_eV": 4.25, "tensile_surface_stress_averaged_over_directions_N_per_m": 2.2, "outer_atoms_move_out_from_slab_middle_A": {"Co": -0.07, "P": -0.12}}, "structure": {"cell": {"a": 6.109, "c": 4.967}, "sites": [["Ta", "8m", 0.1566, 0.3319, 0], ["Co", "2a", 0, 0, 0.25], ["P", "2c", 0.5, 0.5, 0.25]], "relaxed_in": "r²SCAN", "starting_structure": "a calculated one from the Materials Project", "slab": {"atoms": 72, "thickness_A": 14.9, "surface_cell": {"a": 8.64, "b": 8.64, "gamma": 90.0}}}, "ground_state": {"method": "r²SCAN", "program": "dft", "energy_above_hull_meV_per_atom": 109, "magnetic_order": "none"}, "notes_on_the_results": {"notes": ["The cut breaks 32.2 Ta–Ta (2.91 to 3.22 Å), 10.7 Ta–Co (2.56 Å), 10.7 Ta–P (2.65 Å), 2.7 Co–Co (2.48 Å) and 2.7 P–P (2.48 Å) bonds per nm², for the two new faces together.", "Another cut of this face gives 2.69 J/m², as the mean of its two sides.", "The remaining notes are on the crystal's structure and ground state.", "The crystal lies 109 meV per atom above another structure of this formula, one built by analogy with a form of Ta₄CoNi, in space group I422."]}, "run_times": {"this_property": ["The learned potential PET-OMat, first guess at the structure, which DFT may not use (12 atoms): 12 s on 4 vCPUs (AMD EPYC).", "The learned potential PET-OMat, screening and relaxations of candidate slabs, 3 runs (at most 112 atoms): from 27 s (1 face) to 92 s (13 faces) on 16 vCPUs, summing to 2.5 min.", "r²SCAN relaxation in a fixed cell, 6 runs (cell with vacuum): from 49 s (36 atoms, 36 k-points, 5 steps) to 4.3 min (72 atoms, 24 k-points, 6 steps) on 16 vCPUs (Intel Xeon), summing to 11 min.", "r²SCAN single point, 10 runs: from 12 s (12 atoms, 1,134 k-points) to 3.3 min (72 atoms, 49 k-points, cell with vacuum) on 16 vCPUs, summing to 11 min.", "r²SCAN single point, 2 runs: 23 s (12 atoms, 1,089 k-points) and 48 s (24 atoms, 99 k-points, cell with vacuum) on 16 vCPUs.", "r²SCAN relaxation in a fixed cell (24 atoms, 48 k-points, cell with vacuum, 6 steps): 1.8 min on 4 vCPUs (AMD EPYC).", "Together these used 6.9 vCPU-hours.", "These runs were for 7 cuts of its faces together."]}}